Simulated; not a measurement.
{"formula": "CsTl2In3F12", "space_group": "R-3m", "property": "band gap", "method": {"name": "HSE06, without phonons or spin–orbit coupling, but for the values that name the coupling", "program": "dft"}, "notes": ["The change that spin–orbit coupling makes to the gap is from HSE06 made self-consistent with it.", "In our tests on five halides of Tl or Pb, HSE06's gap with the coupling was 0.4 to 1.0 eV narrower than the measured one.", "Coordinates of k are in the reciprocal axes of the conventional cell."], "structure": {"cell": {"a": 7.973, "c": 19.254}, "sites": [["Cs", "3a", 0, 0, 0], ["Tl", "6c", 0, 0, 0.3585], ["In", "9d", 0.5, 0, 0.5], ["F", "18h", 0.1232, 0.8768, 0.1448], ["F", "18h", 0.1327, 0.8673, 0.7307]], "relaxed_in": "r²SCAN", "starting_structure": "a calculated one from the Alexandria database"}, "values": {"band_gap_eV": 5.29, "gap_type": "direct", "valence_top_at": "zone-boundary point k = (0, 0, 1.5)", "conduction_bottom_at": "zone-boundary point k = (0, 0, 1.5)", "least_direct_gap_eV": 5.29, "band_gap_with_spin_orbit_eV": 5.25, "least_direct_gap_with_spin_orbit_eV": 5.25}, "ground_state": {"method": "r²SCAN", "program": "dft", "energy_above_hull_meV_per_atom": 19, "band_gap_eV": 4.61, "band_gap_with_spin_orbit_eV": 4.57, "magnetic_order": "none"}, "notes_on_the_results": {"on_the_method": {"known_error": "In our tests on ten ionic halides to which it gave 4 to 6 eV, HSE06 was 1.1 to 2.6 eV narrower than the measured band gap."}}, "run_times": {"this_property": ["HSE06 single point with band energies, 2 runs (18 atoms, 16 k-points): 20 s (bands at 4 k-points) and 23 s (bands at 2 k-points) on 16 vCPUs (Intel Xeon).", "HSE06+SOC single point with band energies (18 atoms, 16 k-points, bands at 2 k-points): 2.0 min on 32 vCPUs (Intel Xeon).", "Together these used 77 vCPU-minutes."]}}